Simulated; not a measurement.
{"reaction": "HfI3 → HfI2 + I", "what": "Loss of I from hafnium triiodide as a radical, in the gas", "about": "Each species is calculated as one uncharged molecule in vacuum, in its lowest form found, whatever its form in a real solid, liquid or vapour. Molecules are chosen to fill series, and some have never been made.", "series": ["Loss of I from MI3 as a radical, in the gas", "Loss of X from HfX3 as a radical, in the gas", "Loss of I from HfIₙ as a radical, in the gas"], "method": {"program": "The DFT code, in Gaussian basis sets, with all electrons and scalar relativity (X2C).", "structures": "Shapes, conformers and spins were searched with the learned potential OrbMol-v2. The lowest few of each spin were then relaxed in PBE0-D3(BJ), which also gave the harmonic vibrations. That used x2c-TZVPPall on C and H, and the energies' basis on other atoms.", "energies": "Single points on those structures, each with a search for lower electronic states, in x2c-TZVPPall (quadruple zeta from K on) with added diffuse functions, and with no counterpoise correction. Open shells are unrestricted, and so is a singlet where that lowers it. Each species has the spin that is lowest in ωB97M-V, which is the main method. ωB97M(2) is a double hybrid. Its second-order term can fail badly for a partly filled d shell, above all in the first row.", "CCSD(T)": "On restricted Hartree–Fock orbitals, in x2c-TZVPPall, plus MP2's change on going to x2c-QZVPPall with added diffuse functions. Hf to Hg instead have cc-pwCVTZ-PP and cc-pwCVQZ-PP, with core potentials. The valence is correlated, with any shells just under it, and the rest is frozen. It isn't extrapolated to a complete basis.", "thermal_terms": "An ideal gas at 1 bar, of rigid rotors with PBE0-D3(BJ)'s unscaled harmonic vibrations. The entropy of modes under about 100 cm⁻¹ is damped by Grimme's formula. Only one conformer counts, so entropies and free energies of floppy molecules are rough. All the methods share these terms, and the spin–orbit shift.", "charges_and_bond_orders": "Intrinsic charges and spin populations come from the DFT code's own form of intrinsic atomic orbitals, and bond orders are Wiberg–Mayer indices in similar orbitals.", "spin_orbit_coupling": "Its shift is that of self-consistent two-component PBE0, in a triple-zeta basis with spin–orbit core potentials on heavy atoms. A light degenerate radical has its first-order lowering instead, and a free F, Cl or Br atom has its hydride's shift plus that lowering (an atom's from the DFT code's built-in PBE atom)."}, "check_against_measurements": "This reaction counts as unchecked, as the check had too few cases like it. On 30 measured transition metals' bond enthalpies (nearly all to F, Cl or methyl, and none of them to Zr or Hf), ωB97M-V is off by a mean of 18 kJ/mol (4.8%), and passes the marks that were set beforehand.", "check_of_the_search": "Of 139 random reactions that were searched again, with 2.5 times the effort and other random starts, 0 of 263 species and 2 of 32 saddles came out over 4 kJ/mol lower. The largest fall in a barrier was 41 kJ/mol (13%). The reaction enthalpies moved by a mean of 0.1 kJ/mol (0.04%). That leaves out 1 whose repeat hadn't ended.", "doubts": ["Some of these results are doubtful; see the notes after them."], "products_less_reactants": {"enthalpy_at_298_K_kJ_per_mol": {"ωB97M-V": 329.8, "PBE0-D3(BJ)": 358.7, "r²SCAN-D4": 367.5, "ωB97M(2)": 356.4, "CCSD(T)": 346.7}, "agreement": "The 5 values agree on its sign. They span 38 kJ/mol, or 11% of ωB97M-V's.", "its_parts_kJ_per_mol": {"ωB97M-V electronic energy": 368.2, "spin–orbit shift": -38.2, "PBE0-D3(BJ) zero-point energy": -1.8, "heating to 298 K": 1.5}, "PBE0-D3(BJ)_entropy_at_298_K_J_per_mol_K": 113, "ωB97M-V_Gibbs_energy_at_1_bar_kJ_per_mol": {"298 K": 296, "500 K": 272, "700 K": 248}, "D3(BJ)_dispersion's_part_of_PBE0's_value_kJ_per_mol": 8.2}, "the_broken_bond_in_PBE0-D3(BJ)": {"ligand": "I", "distances_Å": {"Hf–I": 2.666}, "bond_order": 1.15, "relaxed_force_constant_N_per_m": 173, "ligand's_intrinsic_charge_e": -0.24, "ligand's_Bader_charge_e": -0.56, "electronic_energy_to_part_the_unrelaxed_fragments_kJ_per_mol": 416, "their_relaxation_afterwards_kJ_per_mol": {"the rest": -21, "the ligand": 0}}, "ceilings_on_the_rate": {"method": "A rough ceiling, as no path was searched: the equilibrium constant, times the rate at which the two products would rejoin if every collision of hard spheres 5 Å across did so, and at most kT/h. A barrier to rejoining, a change of spin or the need to line up makes the real rate lower, perhaps by powers of ten. It's the forward rate alone, in the high-pressure limit, so a small molecule at a reactor's pressure can be far slower, and a surface far faster. The rates aren't checked against measurements, and an error of 10 kJ/mol changes one 8-fold at 300 °C. The methods share their entropies, whose error can be tenfold too, and isn't in the spread.", "200 °C": {"log10_of_the_rate_per_s": {"ωB97M-V": -20.8, "PBE0-D3(BJ)": -24.0, "r²SCAN-D4": -25.0, "ωB97M(2)": -23.7, "CCSD(T)": -22.7}, "spread_across_methods_in_powers_of_ten": 4.2, "in_ωB97M-V": {"set_by": "the products' parting", "ΔH_kJ_per_mol": 330, "log10_of_the_prefactor_of_exp(−ΔH/RT)_per_s": 15.6}}, "300 °C": {"log10_of_the_rate_per_s": {"ωB97M-V": -14.5, "PBE0-D3(BJ)": -17.1, "r²SCAN-D4": -17.9, "ωB97M(2)": -16.9, "CCSD(T)": -16.0}, "spread_across_methods_in_powers_of_ten": 3.4, "in_ωB97M-V": {"set_by": "the products' parting", "ΔH_kJ_per_mol": 330, "log10_of_the_prefactor_of_exp(−ΔH/RT)_per_s": 15.6}}, "400 °C": {"log10_of_the_rate_per_s": {"ωB97M-V": -10.0, "PBE0-D3(BJ)": -12.2, "r²SCAN-D4": -12.9, "ωB97M(2)": -12.1, "CCSD(T)": -11.3}, "spread_across_methods_in_powers_of_ten": 2.9, "in_ωB97M-V": {"set_by": "the products' parting", "ΔH_kJ_per_mol": 330, "log10_of_the_prefactor_of_exp(−ΔH/RT)_per_s": 15.6}}}, "species": [{"species": "HfI3", "name": "hafnium triiodide", "formula": "HfI3", "spin": "doublet", "⟨S²⟩_in_ωB97M-V": 0.752, "starts_relaxed": {"by the learned potential": 16, "by DFT, until clearly higher": 5}, "in_PBE0-D3(BJ)": {"bonds_to_the_centre": [{"ligand": "I", "count": 3, "distances_Å": {"Hf–I": 2.665}, "bond_order": 1.15, "relaxed_force_constant_N_per_m": 173, "ligand's_intrinsic_charge_e": -0.24}], "angles_degrees": {"I–Hf–I": [120]}, "centre's_charge_e": {"intrinsic": 0.73, "Bader": 1.67}, "centre's_intrinsic_spin_population": 1.08, "dipole_moment_D": 0.01, "highest_filled_level_eV": -5.98, "orbital_gap_eV": 3.49, "zero_point_energy_kJ_per_mol": 4.3, "entropy_at_298_K_J_per_mol_K": 395, "strongest_harmonic_infrared_bands_[cm⁻¹,km/mol]": [[219, 70]], "atoms_Å": "Hf 0.000 0.000 0.000; I 2.614 0.188 0.485; I -1.355 2.131 -0.853; I -1.267 -2.315 0.378"}}, {"species": "HfI2", "name": "hafnium diiodide", "formula": "HfI2", "spin": "singlet", "⟨S²⟩_in_ωB97M-V": 0.33, "spins_tried": ["singlet", "triplet"], "electronic_energies_of_other_low_spins_over_this_one_kJ_per_mol": {"triplet": {"ωB97M-V": 40.1, "PBE0-D3(BJ)": 17.9, "r²SCAN-D4": 10.6, "ωB97M(2)": 29.6}}, "starts_relaxed": {"by the learned potential": 18, "by DFT, until clearly higher": 6}, "in_PBE0-D3(BJ)": {"bonds_to_the_centre": [{"ligand": "I", "count": 2, "distances_Å": {"Hf–I": 2.672}, "bond_order": 1.07, "relaxed_force_constant_N_per_m": 165, "ligand's_intrinsic_charge_e": -0.29}], "angles_degrees": {"I–Hf–I": [180]}, "centre's_charge_e": {"intrinsic": 0.58, "Bader": 1.21}, "centre's_intrinsic_spin_population": 0.0, "dipole_moment_D": 0.0, "highest_filled_level_eV": -6.06, "orbital_gap_eV": 3.47, "zero_point_energy_kJ_per_mol": 2.5, "entropy_at_298_K_J_per_mol_K": 328, "strongest_harmonic_infrared_bands_[cm⁻¹,km/mol]": [[222, 63]], "atoms_Å": "Hf 0.000 0.000 0.000; I 2.528 -0.138 0.854; I -2.526 0.139 -0.858"}}, {"species": "I", "name": "iodine atom", "formula": "I", "smiles": "[I]", "spin": "doublet", "⟨S²⟩_in_ωB97M-V": 0.753}], "notes_on_the_results": {"doubts": ["In ωB97M-V, HfI2 is a mixture of spins (⟨S²⟩ is 0.33, against 0.00 for a pure singlet), and its energy isn't corrected for that."]}, "run_times": ["search over shapes, conformers and spins, with the learned potential OrbMol-v2, 2 runs (3 to 4 atoms): 14 to 16 s each on 4 vCPUs (AMD EPYC).", "PBE0-D3(BJ) relaxations and vibrations, in the DFT code (4 atoms): 977 s on 8 vCPUs (AMD EPYC).", "single points in four functionals, with PBE0's charges and bond orders, in the DFT code (4 atoms): 172 s on 8 vCPUs (AMD EPYC).", "PBE0-D3(BJ) relaxations and vibrations, in the DFT code, 2 runs (1 to 3 atoms): 6 to 5,060 s each on 4 vCPUs (AMD EPYC).", "single points in four functionals, with PBE0's charges and bond orders, in the DFT code, 3 runs (1 to 3 atoms): 7 to 729 s each on 4 vCPUs (AMD EPYC).", "PBE0 single points without and with spin–orbit coupling, in the DFT code, 3 runs (1 to 4 atoms): 4 to 114 s each on 4 vCPUs (AMD EPYC).", "CCSD(T) in a triple-zeta basis, and MP2 in a quadruple-zeta one, in the DFT code, 2 runs (3 to 4 atoms): 42 to 435 s each on 16 vCPUs (AMD EPYC).", "CCSD(T) in a triple-zeta basis, and MP2 in a quadruple-zeta one, in the DFT code (1 atoms): 5 s on 4 vCPUs (AMD EPYC).", "PBE0-D3(BJ) single points of the two unrelaxed fragments, in the DFT code (3 atoms): 165 s on 4 vCPUs (AMD EPYC)."]}